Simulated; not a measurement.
{"film": "amorphous In–Ga–Zn oxide (In:Ga:Zn = 1:1:2)", "defect": "one added H", "method": "Plane-wave PAW DFT in VASP 6.6.1, with the potentials In_d, Ga_d_GW, Zn, O and H, at 450 eV, in a periodic amorphous cell of about 72 metal atoms, made self-consistent at the one k-point (¼, ¼, ¼). Each run begins with a rough one in PBEsol, which in a charged cell gives a BRMIX warning, as it starts from neutral atoms. Every run is a single point at a structure that r²SCAN relaxed in our DFT code, in a cell that a learned potential had quenched. A defect's structure is a minimum from a search about one site. It needn't be the lowest there, nor its charge the stable one. The cell has one defect for about 100 O, and a uniform background cancels any charge. Its O are matched to the perfect film's by the least movement, which also names any vacant site, and a distance from the defect is from the nearest of that site and its H. r²SCAN and LAK are meta-GGAs, and HSE06 is a screened hybrid. A quadrupole coupling, as NMR sees it, is C_Q = eQV_zz/h, where V_zz is the largest principal value in size of the electric field gradient at the nucleus, with the atoms at rest and no spin. η is that tensor's asymmetry, from 0 to 1, and near 1 the sign of C_Q means little. Q is 2.85783 for ²H, −25.58 for ¹⁷O, 772 for ¹¹⁵In, 107 for ⁷¹Ga and 122 for ⁶⁷Zn, in mb (Pyykkö, Mol. Phys. 116, 1328, 2018), the last good to 8%. The cores are frozen, so their polarisation is left out. The atoms described are any H, any hydroxyl's O, the nearest metal to any H on metal and, where electrons are trapped, the nearby metal or pair of metals whose spheres gain most s electrons in r²SCAN. Beside an H, those must also match the metals that hold the electrons in our DFT code. If that leaves no O or no metal, the most changed one is added, which is that within 4 Å whose 1s level the defect moves most, up or down. In, Ga and Zn count as bonded to O within 2.65, 2.35 and 2.5 Å, and to H within 2.45, 2.2 and 2.25, and H to O within 1.3.", "film's_making": "The film is modelled by 8 cubic, periodic and stoichiometric cells of 162 atoms, with no surface and no hydrogen of their own. A learned potential cooled each from a melt, at 30 K/ps from 1,900 to 700 K, at no pressure. Most compositions were cooled more slowly, but those like this one then tend to crystallise. r²SCAN relaxed the cells to zero pressure, though a cube keeps a shear stress of about 1 GPa, and aged them: it put a vacancy (neutral, and +2) or a proton at each O, or a hydride beside each metal atom, relaxed, undid that and relaxed again, and kept any form that was over 0.04 eV lower with no O–O or metal–metal bond. A wider search can still find lower ones. A sputtered or ALD film isn't made so, and its structure may differ.", "known_errors": "Against PySCF's r²SCAN with all electrons in 11 small molecules, the gradients at In, Ga and Zn were on average 10 to 12% too small with the usual potentials, and 2 to 4% with semicore ones, which free the next s and p shells. With either they were about 4% too small at O, and 3% too large at H. In four cells of amorphous InGaZnO₄, semicore potentials raised In's by 10%, Ga's by 9% and Zn's by 4%. No value here is corrected for that. In five defects' cells with the usual potentials, a cutoff of 600 eV or four k-points moved an element's in r²SCAN by under 1% on average. No larger cell was tried, and no second code has repeated a film.", "lab_check": "Against seven measured couplings of Zn, Ga and O in crystalline oxides and hydroxides, r²SCAN's median miss was 20%, which misses our bar of 15%, LAK's 20% and HSE06's 18%. r²SCAN's were 20 to 26% too small at three Ga, 43% at the one Zn, and up to 17% too large at three O. With semicore potentials, which we tried afterwards, its median miss was 18%. We found none at In or H, or in a film.", "series": "Quadrupole couplings: added H atoms in amorphous In–Ga–Zn oxide (In:Ga:Zn = 1:1:2)", "cell": {"name": "cell 2, site 103", "atoms_with_no_defect": "In18 Ga18 Zn36 O90", "side_Å": 12.79, "film's_density_g/cm³": 5.67}, "charge": "−1", "hydrogen_is": "H on metal", "atoms_within_4_Å_of_the_defect_or_described_below,_by_their_numbers_in_this_cell,_xyz_in_Å": "H 162: 0.00 0.00 0.00; Ga 23: -1.08 0.96 0.93; In 16: 0.34 -1.13 -1.46; O 93: 1.82 0.47 -1.60; O 86: -2.33 0.62 -0.52; O 127: -0.87 -0.29 2.30; O 89: 0.42 2.06 1.60; O 85: 1.10 -2.40 0.35; Zn 67: 0.70 -1.47 2.18; O 88: -0.78 -0.03 -2.95; In 5: 3.04 0.49 0.03; O 100: 2.52 -0.59 1.86; Zn 53: -2.83 -1.15 -1.10; O 103: -1.42 -2.60 -1.38; O 111: -0.34 3.11 -1.19; In 12: -1.69 1.71 -2.39; Zn 62: 1.09 3.23 0.09; Zn 66: 1.85 1.21 2.69; O 77: -2.19 2.52 1.28; O 110: -3.04 -2.04 0.79; O 73: 0.75 -2.05 -3.30; Ga 26: 2.94 -2.64 0.41", "about_this_form": ["This form came from a search for H on metal, which usually isn't the lowest at this charge: in r²SCAN a hydroxyl beside a metal–metal bond is often lower."], "nuclei": [{"nucleus": "²H of atom 162", "is": "an H on metal", "neighbours_(and_how_many_O_each_metal_has)": "Ga at 1.72 Å (4 O), In at 1.88 Å (5 O); nearest O at 2.46 and 2.47 Å", "C_Q_MHz": {"r²SCAN": 0.077, "LAK": 0.08, "HSE06": 0.08}, "η": {"r²SCAN": 0.14, "LAK": 0.14, "HSE06": 0.14}}, {"nucleus": "¹⁷O of atom 85", "is": "the most changed O within 4 Å", "neighbours_(and_how_many_O_each_metal_has)": "Ga at 1.86 Å (4 O), Zn at 2.02 Å (4 O), Zn at 2.10 Å (4 O), In at 2.34 Å (5 O)", "from_the_defect_Å": 2.66, "in_the_perfect_film": "Ga at 1.95 Å (5 O), Zn at 2.07 Å (4 O), In at 2.13 Å (6 O), Zn at 2.16 Å (4 O)", "moved_from_there_Å": 0.38, "in_the_perfect_film_in_r²SCAN": {"C_Q_MHz": -2.31, "η": 0.3}, "C_Q_MHz": {"r²SCAN": 2.04, "LAK": 2.05, "HSE06": 2.1}, "η": {"r²SCAN": 0.85, "LAK": 0.8, "HSE06": 0.91}}, {"nucleus": "⁷¹Ga of atom 23", "is": "the nearest metal to an H on metal", "neighbours": "O at 1.87, 1.95, 1.95 and 1.98 Å; H at 1.72 Å; nearest metal Zn at 2.90 Å", "from_the_defect_Å": 1.72, "in_the_perfect_film": "O at 1.82, 1.83, 1.87 and 1.90 Å; nearest metal Zn at 2.77 Å", "moved_from_there_Å": 0.18, "in_the_perfect_film_in_r²SCAN": {"C_Q_MHz": 22.9, "η": 0.34}, "C_Q_MHz": {"r²SCAN": 16.4, "LAK": 16.4, "HSE06": 16.8}, "η": {"r²SCAN": 0.46, "LAK": 0.46, "HSE06": 0.48}}], "other_atoms_within_4_Å": {"columns": "the atom (and its neighbours), its distance from the defect in Å, C_Q in MHz in the perfect film in r²SCAN, the same here in r²SCAN, LAK and HSE06, and η here in r²SCAN", "rows": ["In 16 (5 O and 1 H, was 6 O) 1.88 135 -215 -214 -226 0.48", "O 93 (In2Ga) 2.46 4.54 5.70 5.28 5.96 0.39", "O 86 (In2GaZn) 2.47 -3.05 -2.39 -2.28 -2.43 0.55", "O 127 (GaZn2) 2.48 5.17 5.05 4.60 5.27 0.15", "O 89 (GaZn3) 2.64 -1.37 -1.74 -1.72 -1.73 0.74", "Zn 67 (4 O) 2.72 19.6 19.1 19.5 19.4 0.19", "O 88 (In2Ga) 3.05 3.55 4.07 3.74 4.33 0.55", "In 5 (5 O) 3.08 132 -190 -188 -201 0.20", "O 100 (InZn3) 3.19 1.69 2.27 2.20 2.36 0.54", "Zn 53 (4 O, was 5 O) 3.25 18.0 -22.1 -22.5 -22.9 0.71", "O 103 (InGaZn2) 3.27 -3.68 -3.47 -3.29 -3.64 0.50", "O 111 (In2Zn2) 3.35 -1.57 -1.81 -1.72 -1.88 0.46", "In 12 (6 O) 3.39 -300 -253 -251 -267 0.98", "Zn 62 (3 O) 3.41 31.0 41.8 42.6 42.4 0.64", "Zn 66 (4 O) 3.48 -20.1 -20.6 -20.9 -21.7 0.81", "O 77 (InGaZn2) 3.58 2.50 2.66 2.61 2.73 0.41", "O 110 (Ga2Zn) 3.74 -4.53 -4.80 -4.47 -5.04 0.42", "O 73 (InGaZn2) 3.96 -2.00 -2.55 -2.33 -2.72 0.18", "Ga 26 (4 O, was 5 O) 3.97 -11.1 -14.1 -14.2 -14.7 0.37"]}, "run_times": ["r²SCAN ground state, with core levels and field gradients, in VASP, 2 runs (162 to 163 atoms): 385 to 608 s each on 16 vCPUs (AMD EPYC, Intel Xeon).", "LAK ground state, with core levels and field gradients, in VASP (163 atoms): 698 s on 16 vCPUs (Intel Xeon).", "HSE06 ground state, with core levels and field gradients, in VASP (163 atoms): 2,680 s on 16 vCPUs (Intel Xeon)."]}